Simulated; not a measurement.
{"formula": "Cu3Zn2", "space_group": "R-3m", "property": "Bader charges", "method": {"name": "r²SCAN, with Bader's analysis of the density", "program": "our DFT code", "known_error": "In our tests on over 100 crystals, our DFT code's and VASP's mean charges of an element differed by 0.01 e in the median, and by about 0.3 e at most, in perchlorates, where our DFT code's match a calculation with all the electrons."}, "notes": ["Sites are numbered by element in the order of the structure's list, and are given only where an element's atoms differ by 0.05 e or more.", "A Bader charge is not an oxidation state: in a salt it's usually smaller, and in an alloy it also counts how the atoms share the space.", "Our own script averages the atoms' charges, and gives any maximum of the density on a bond between two like atoms of a non-metal or metalloid to those atoms.", "Electrons between the atoms, as in an electride, count as an atom's unless the density has a maximum there."], "caution": "The crystal's structure or ground state is in some doubt; see the notes after the results.", "structure": {"cell": {"a": 2.614, "c": 31.168}, "sites": [["Cu", "3a", 0, 0, 0], ["Cu", "6c", 0, 0, 0.1991], ["Zn", "6c", 0, 0, 0.4004]], "relaxed_in": "r²SCAN", "starting_structure": "a calculated one from the Alexandria database"}, "values": {"mean_charges_e": {"Cu": -0.07, "Zn": 0.11}, "charges_of_unlike_sites_e": {"Cu1": -0.11, "Cu2": -0.06}, "mean_basin_volumes_Å3": {"Cu": 12.3, "Zn": 12.3}}, "ground_state": {"method": "r²SCAN", "program": "our DFT code", "energy_above_hull_meV_per_atom": 49, "magnetic_order": "none"}, "notes_on_the_results": {"notes": ["The remaining notes are on the crystal's structure and ground state.", "Another structure of this formula, one from Alexandria in space group Fdd2, lies 32 meV per atom below the crystal."]}, "run_times": {"this_property": ["Our DFT code, r²SCAN single point with Bader charges (5 atoms, 1,600 k-points): 23 s on 4 vCPUs (Intel Xeon)."]}}